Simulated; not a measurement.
{"formula": "CrFeB", "space_group": "C2/m", "property": "electric field gradients and quadrupole couplings", "method": {"name": "r²SCAN", "program": "dft", "known_error": "In our tests on 74 crystals, none a known magnet or with a U, 83 quadrupole couplings lay typically 10% from the measured ones, but small ones can be far off, and in four salts with nearly degenerate d orbitals Fe's Mössbauer splittings were mostly 1.6 to 3 times too large."}, "notes": ["The gradients are for atoms at rest. Vzz is the tensor's principal value of largest size. A coupling is the size of eQVzz/h, for the isotope's tabulated quadrupole moment Q (Stone, IAEA, INDC(NDS)-0833, 2021).", "The gradients are those of the magnetic state, whose order, uneven filling of the orbitals or slight distortion can give a site a gradient or an asymmetry that the structure's symmetry forbids. Where it makes a site's atoms differ, the largest is given. An NQR line leaves out the hyperfine field of that order, which would split it.", "The remaining notes are on the crystal's structure and ground state.", "r²SCAN puts the magnetic metals Cr, Fe and Co too low in energy beside many of their compounds, so one that has been made can seem unstable, most of all where that element is among its competing phases.", "r²SCAN can give a metal moments that are too large, or that the real one lacks, and can choose the wrong order."], "caution": "Some of these results are doubtful; see the notes after them.", "structure": {"cell": {"a": 8.103, "b": 2.913, "c": 5.778, "beta": 124.31}, "sites": [["Cr", "4i", 0.0909, 0, 0.3586], ["Fe", "4i", 0.3239, 0, 0.9186], ["B", "4i", 0.3779, 0, 0.3402]], "relaxed_in": "r²SCAN", "starting_structure": "a calculated one from the Alexandria database"}, "values": {"sites": {"Cr": {"Vzz_1e21_V_per_m2": 0.94, "asymmetry": 0.73, "isotope": "53Cr", "quadrupole_coupling_size_MHz": 3.41, "highest_NQR_line_MHz": 1.85}, "Fe": {"Vzz_1e21_V_per_m2": -1.16, "asymmetry": 0.94}, "B": {"Vzz_1e21_V_per_m2": 0.08, "asymmetry": 0.59, "Vzz_axis": "at 50° to its shortest bond (to B)", "isotope": "11B", "quadrupole_coupling_size_MHz": 0.08, "highest_NQR_line_MHz": 0.042}}}, "ground_state": {"method": "r²SCAN", "program": "dft", "energy_above_hull_meV_per_atom": 99, "magnetic_order": "antiferromagnetic"}, "notes_on_the_results": {"notes": ["By Löwdin's projections, B's p orbital along the axis of Vzz holds 0.95 electrons, and the two across it 0.94 each on average. These counts move charge from anions to cations, so they compare only between sites with like neighbours, and to about 0.03 electron. In our tests an imbalance of under 0.2 electron followed the gradient poorly.", "At Cr and Fe, a coarser mesh of k-points may change the gradient by up to a quarter, or by 0.04 × 10²¹ V/m² where it is small.", "Where the asymmetry is near 1, Vzz's sign and axis say little."]}, "run_times": {"this_property": ["r²SCAN single point with electric field gradients, 2 runs (12 atoms, spin-polarised): 93 s (750 k-points) and 5.0 min (1,800 k-points) on 16 vCPUs (Intel Xeon).", "r²SCAN single point (12 atoms, 750 k-points, spin-polarised): 86 s on 16 vCPUs (Intel Xeon).", "Together these used 2.1 vCPU-hours."]}}